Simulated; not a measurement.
{"formula": "PaSiBr", "space_group": "R-3m", "property": "band gap", "method": {"name": "HSE06, without phonons or spin–orbit coupling", "program": "dft", "known_error": "In our tests HSE06 left no gap in two magnets that are measured to have one of about 1 eV or more."}, "notes": ["The calculation keeps the crystal's symmetry, so it could miss a gap that needs orbitals or charges to order, or atoms to pair.", "The remaining notes are on the crystal's structure and ground state.", "Few compounds of Pa have been made, so a missing competing phase is likelier than usual.", "A partly filled 5f shell has several states in r²SCAN, and a calculation can end in one that is up to 0.1 eV per atom above the lowest, with another gap and another ranking of the magnetic orders. In our tests, r²SCAN's volumes for metals with moments on uranium, plutonium or americium ran from 6% too small to 15% too large.", "The ground state's moments on protactinium are the spins alone, without the orbital moments that spin–orbit coupling brings. The real moments on protactinium, and their order, may be quite different, and in many such metals they vanish.", "DFT can miss strong correlation in the 5f bands of protactinium, so the real states at the Fermi level may be quite different.", "Without a U, r²SCAN+rVV10 can turn an insulating oxide or halide with moments into a metal.", "r²SCAN+rVV10 can give a metal moments that are too large, or that the real one lacks, and can choose the wrong order."], "caution": "Some of these results are doubtful; see the notes after them.", "structure": {"cell": {"a": 4.024, "c": 32.015}, "sites": [["Pa", "6c", 0, 0, 0.0562], ["Si", "6c", 0, 0, 0.3338], ["Br", "6c", 0, 0, 0.2151]], "relaxed_in": "r²SCAN+rVV10", "starting_structure": "a calculated one from the Open Quantum Materials Database"}, "values": {"band_gap_eV": 0.0, "sizes_of_the_largest_moments_within_atomic_spheres_μB": {"Pa": 0.84}}, "ground_state": {"method": "r²SCAN+rVV10", "program": "dft", "energy_above_hull_meV_per_atom": 8, "band_gap_eV": 0.0, "band_gap_with_spin_orbit_eV": 0.0, "magnetic_order": "ferromagnetic", "kind_of_order_is_decided_in_this_method": false}, "notes_on_the_results": {"notes": ["Neither spin has a gap at the Fermi level in HSE06.", "HSE06's state is the lower of two that were found with the d or f orbitals filled differently, by 2 meV per atom.", "The remaining notes are on the crystal's structure and ground state.", "The magnetic order is undecided, since the lowest states are too close to rank with confidence.", "Spin–orbit coupling takes the ground state's density of states at the Fermi level from 0.49 to 0.88 per eV per atom. So large a change may come from a sharp peak, and is then unreliable."]}, "run_times": {"this_property": ["HSE06 single point with band energies, 2 runs (6 atoms, 98 k-points, bands at 12 k-points, spin-polarised): 5.1 to 21 min each on 16 vCPUs (Intel Xeon).", "PBEsol+U single point, 5 runs (6 atoms, 16 k-points, spin-polarised): 6 to 87 s each on 4 vCPUs (Intel Xeon), summing to 3.0 min.", "PBEsol+U search for the lowest filling of the orbitals (6 atoms, 16 k-points, spin-polarised, light settings): 19 s on 4 vCPUs (Intel Xeon).", "PBEsol+U single point, with its SCF unconverged (6 atoms, 16 k-points, spin-polarised): 58 s on 4 vCPUs (Intel Xeon).", "Together these used 7.3 vCPU-hours."]}}